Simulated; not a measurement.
{"formula": "Cu2MnSn3S8", "space_group": "R-3m", "property": "relaxed structure and formation energy", "method": {"name": "r²SCAN", "program": "dft", "known_error": "On magnetic metals in our tests, it missed measured formation enthalpies by 0.08 eV per atom and volumes by 2% on average. Its competing phases and elements may have used any of our builds. Put on one zero, their energies agreed within 0.13 meV per atom in nine of ten, but about one magnetic run in fifty ended in another state."}, "notes": ["A learned potential took the relaxation's first steps, and DFT finished it. No distortion of lower symmetry was looked for, except any that an order of spins or orbitals brings, so the crystal may be unstable against one.", "The values with spin–orbit coupling rest on a further run, with no atom moved and the spins started along c. All the others leave it out.", "The hull is built from a list of measured and predicted phases of these elements, in the same method. Most of those were relaxed by a learned potential and then loosely by DFT, which in a few left the potential's cell as it was.", "In our tests the cohesive energies of 22 transition metals missed by 0.4 eV per atom on average, and a compound carries its elements' errors in proportion.", "A label such as S1 counts that element's sites, in the structure's order.", "Our list of phases has no other structure of this formula, so none was compared.", "The relaxed crystal is itself among the listed phases, one from the Materials Project.", "r²SCAN can give a metal moments that are too large, or that the real one lacks, and can choose the wrong order."], "caution": "Some of these results are doubtful; see the notes after them.", "structure": {"cell": {"a": 7.406, "c": 17.94}, "sites": [["Cu", "6c", 0, 0, 0.3879], ["Mn", "3a", 0, 0, 0], ["Sn", "9d", 0.5, 0, 0.5], ["S", "6c", 0, 0, 0.251], ["S", "18h", 0.1604, 0.8396, 0.0844]], "relaxed_in": "r²SCAN", "before_relaxation": {"source": "a calculated one from the Materials Project", "space_group": "R-3m", "cell": {"a": 7.441, "c": 18.003}, "sites": [["Cu", "6c", 0, 0, 0.3814], ["Mn", "3a", 0, 0, 0], ["Sn", "9d", 0.5, 0, 0.5], ["S", "6c", 0, 0, 0.2509], ["S", "18h", 0.1596, 0.8404, 0.0821]]}}, "values": {"formation_energy_eV_per_atom": -0.571, "energy_above_hull_meV_per_atom": 0, "cohesive_energy_eV_per_atom": 3.74, "band_gap_eV": 0.0, "states_at_fermi_level_per_eV_per_atom": 0.009, "unenhanced_sommerfeld_coefficient_mJ_per_K2_per_mol_of_atoms": 0.02, "density_g_per_cm3": 4.65, "volume_Å3_per_atom": 20.29, "magnetic_order": "antiferromagnetic", "kind_of_order_is_decided_in_this_method": true, "net_moment_μB_per_formula_unit": 0.0, "formation_energy_with_spin_orbit_eV_per_atom": -0.567, "band_gap_with_spin_orbit_eV": 0.0, "states_at_fermi_level_with_spin_orbit_per_eV_per_atom": 0.008, "dimensions_of_bonding": 3, "is_polar": false, "nearest_neighbours_Å": {"Cu–S": 2.28, "Mn–S": 2.55, "Sn–S": 2.57}, "neighbours": {"Cu": "4 S (3 at 2.28 and 1 at 2.46 Å) [CuS₄ tetrahedron, angles 104 to 115°]", "Mn": "6 S at 2.55 Å [MnS₆ octahedron]", "Sn": "6 S (4 at 2.57 and 2 at 2.62 Å) [SnS₆ octahedron]", "S1": "1 Cu at 2.46 Å and 3 Sn at 2.62 Å", "S2": "1 Cu at 2.28 Å, 1 Mn at 2.55 Å and 2 Sn at 2.57 Å"}, "shortest_distances_of_other_pairs_Å": {"Mn–Sn": 3.68, "Sn–Sn": 3.7}, "lowest_mixture_of_other_formulas": [{"formula": "Cu3SnS4", "space_group": "I-42m", "share_of_atoms": 0.381, "formation_energy_eV_per_atom": -0.435, "structure_is_from": "Alexandria"}, {"formula": "SnS2", "space_group": "P-3m1", "share_of_atoms": 0.357, "formation_energy_eV_per_atom": -0.492, "structure_is_from": "the Materials Project"}, {"formula": "MnS", "space_group": "F-43m", "share_of_atoms": 0.143, "formation_energy_eV_per_atom": -1.12, "structure_is_from": "the Materials Project"}, {"formula": "Sn2S3", "space_group": "Pnma", "share_of_atoms": 0.119, "formation_energy_eV_per_atom": -0.491, "structure_is_from": "the Materials Project"}], "energy_above_that_mixture_meV_per_atom": -11}, "notes_on_the_results": {"notes": ["The states at the Fermi level are averaged over about 0.1 eV. The mesh of k-points doesn't resolve so few, so they and the Sommerfeld coefficient are only rough.", "Through its 4 S, Cu shares corners with 3 Mn and 9 Sn. Through its 6 S, Mn shares edges with 6 Sn, and corners with 6 Cu. Through its 6 S, Sn shares edges with 2 Mn and 4 Sn, and corners with 6 Cu.", "The formation energy is relative to fcc Cu, antiferromagnetic δ-Mn (lower in r²SCAN than its usual form), grey Sn and orthorhombic S₈.", "The MnS in the mixture lies 45 meV per atom below its usual form, which is in space group Fm-3m (COD 9008675).", "Any gap is under 0.05 eV, as the valence and conduction bands touch or nearly do. They are at most 0.04 eV apart.", "With spin–orbit coupling any gap is at most 0.05 eV.", "Its bands, in r²SCAN, touch or overlap only slightly, and that functional can close a real gap."]}, "run_times": {"relaxation_and_ground_state": ["The learned potential PET-OMat, first guess at the structure, which DFT may not use (14 atoms): 11 s on 4 vCPUs (AMD EPYC).", "r²SCAN single point (14 atoms, 50 k-points, spin-polarised): 13 s on 4 vCPUs (AMD EPYC).", "r²SCAN single point, 8 runs (spin-polarised): from 9 s (14 atoms, 6×6×6 k-mesh, light settings) to 49 s (28 atoms, 216 k-points) on 16 vCPUs (AMD EPYC), summing to 2.9 min.", "r²SCAN relaxation (14 atoms, 5×5×5 k-mesh, spin-polarised, 7 steps): 18 s on 16 vCPUs (AMD EPYC).", "r²SCAN single point with band energies, 3 runs (28 atoms, 216 k-points, spin-polarised): from 59 s (bands at 19 k-points) to 3.0 min (bands at 149 k-points) on 16 vCPUs (AMD EPYC), summing to 5.0 min.", "r²SCAN single point with density of states (28 atoms, 36 k-points, 288-point k-mesh for the density of states, spin-polarised): 32 s on 16 vCPUs (AMD EPYC).", "r²SCAN+SOC single point with density of states (28 atoms, 36 k-points, 288-point k-mesh for the density of states): 21 min on 16 vCPUs (AMD EPYC).", "r²SCAN+SOC single point with band energies (28 atoms, 36 k-points, bands at 13 k-points): 69 s on 16 vCPUs (AMD EPYC).", "Together these used 8.3 vCPU-hours."]}}